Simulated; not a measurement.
{"formula": "Rb2SnSi3O9", "space_group": "P6_3/m", "property": "vacancy", "of": {"defect": "O vacancy", "site": ["O", "12i", 0.0322, 0.7769, 0.6141], "charge": 0}, "method": {"name": "r²SCAN supercell, relaxed in a fixed cell", "program": "dft", "known_error": "In 25 pure metals the vacancy's energy was 0.3 eV from the measured one on average and up to 1.1 eV off, and O's in twelve oxides 0.8 eV and up to 1.9; no alloy or metallic compound was checked, and of magnetic compounds only two oxides, whose O vacancies were 0.3 and 0.9 eV too high."}, "notes": ["It is in a supercell of 90 atoms that repeats every 10.1 Å.", "In the compound the chemical potential of O is at most its element's, and wherever it is lower, the vacancy costs less by as much.", "Only the neutral defect was calculated, though in a crystal with a gap a charged one may cost less.", "An element's sites are numbered in the order in which the structure lists them.", "The values leave out spin–orbit coupling.", "The remaining notes are on the crystal's structure and ground state.", "The gap in r²SCAN is typically 20 to 30% too narrow, by our tests."], "values": {"formation_energy_with_its_atom_put_in_its_element_eV": 5.37, "the_same_with_no_atom_moved_eV": 5.93, "element_as": "O₂ molecules", "change_of_net_moment_muB": 0.0}, "structure": {"cell": {"a": 7.002, "c": 10.079}, "sites": [["Rb", "4f", "1/3", "2/3", 0.0595], ["Sn", "2b", 0, 0, 0], ["Si", "6h", 0.3834, 0.1369, 0.25], ["O", "6h", 0.4959, 0.4073, 0.25], ["O", "12i", 0.0322, 0.7769, 0.6141]], "relaxed_in": "r²SCAN", "starting_structure": "a measured one from the Crystallography Open Database"}, "ground_state": {"method": "r²SCAN", "program": "dft", "energy_above_hull_meV_per_atom": 0, "magnetic_order": "none"}, "notes_on_the_results": {"notes": ["Of the sites that DFT relaxed, the cheapest is O2.", "Relaxing moves the nearest atom, Si, by 0.24 Å inwards. The only distance that shortens by 0.4 Å or more, to under 3.6 Å, is Si–Sn, from 3.45 to 2.90 Å.", "The crystal's gap in r²SCAN is 4.86 eV, and the vacancy leaves 2.0 electrons in it, about 0.9 eV above the valence band.", "A learned potential (PET-OMat) gave DFT its first guesses, and found no other low minimum by pushing the atoms around this vacancy. From the undistorted crystal, DFT reached the same energy. Also relaxed: O1, 0.65 eV higher (its largest move is Si's 0.29 Å, its shortest new contact is Si–Si at 2.57 Å and its highest filled level lies about 0.7 eV above the valence band)."]}, "run_times": {"this_property": ["The learned potential PET-OMat, relaxations of a supercell with a vacancy (89 atoms, 2 defect positions): 2.2 min on 16 vCPUs (Intel Xeon).", "r²SCAN relaxation in a fixed cell, 4 runs (2×2×2 k-mesh): from 34 s (90 atoms, 6 steps) to 51 s (89 atoms, 6 steps) on 16 vCPUs (AMD EPYC), summing to 2.9 min.", "r²SCAN single point, 9 runs (89 atoms): from 22 s (2×2×2 k-mesh) to 64 s (3×3×3 k-mesh) on 16 vCPUs (AMD EPYC), summing to 6.3 min.", "r²SCAN single point, 2 runs (30 atoms): 16 s (24 k-points) and 20 s (81 k-points) on 4 vCPUs (AMD EPYC).", "Together these used 3.1 vCPU-hours.", "Its runs, timed or not, include those on the perfect crystal, but not any shared ones behind its element's energy."]}}